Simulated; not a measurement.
{"formula": "PtSe2Cl2", "space_group": "C2/m", "property": "spin–orbit splittings at the band edges", "method": {"name": "r²SCAN with spin–orbit coupling", "program": "dft", "known_error": "In our tests on 11 semiconductors with no atom heavier than tellurium, r²SCAN's split-off energies were typically 5% under the measured ones (in Carrier and Wei, arXiv:cond-mat/0403409), while its gaps are usually too narrow, and its spin splittings have had only one test against measurement (Sakano et al., arXiv:1205.3005)."}, "notes": ["The bands, and so the gap, were made self-consistent with spin–orbit coupling, with no atom moved.", "The crystal has an inversion, which with time reversal keeps every level twofold, so no band's spins are split.", "Coordinates of k are in the reciprocal axes of the conventional cell.", "The remaining notes are on the crystal's structure and ground state.", "In our tests on compounds of Rh, Ir, Pd, Pt or Au with oxygen or a halogen, the gap in r²SCAN+rVV10 was typically 30 to 50% narrower than HSE06's, which may itself be too wide."], "values": {"r²SCAN_gap_without_the_coupling_eV": 1.13, "r²SCAN_gap_with_the_coupling_eV": 1.12, "valence_top_at": "zone-boundary point k = (1, 0, −0.5)", "conduction_bottom_at": "near k = (0.52, 0.33, −0.06)", "valence_spin_splitting_meV": 0, "valence_spin_splitting_coefficient_α_eV_Å": 0, "conduction_spin_splitting_meV": 0, "conduction_spin_splitting_coefficient_α_eV_Å": 0}, "structure": {"cell": {"a": 13.254, "b": 3.736, "c": 4.639, "beta": 98.43}, "sites": [["Pt", "2a", 0, 0, 0], ["Se", "4i", 0.4365, 0, 0.2892], ["Cl", "4i", 0.1655, 0, 0.253]], "relaxed_in": "r²SCAN+rVV10", "starting_structure": "a calculated one from the Alexandria database"}, "ground_state": {"method": "r²SCAN+rVV10", "program": "dft", "energy_above_hull_meV_per_atom": 0, "magnetic_order": "none"}, "notes_on_the_results": {"notes": ["Without the coupling, neither edge is a threefold level that lies clear of the other bands, so no split-off energy is given."]}, "run_times": {"this_property": ["r²SCAN single point, 2 runs (5 atoms): 5 s (100 k-points) and 15 s (360 k-points) on 4 vCPUs.", "r²SCAN single point with band energies, 3 runs (5 atoms, 100 k-points): from 5 s (bands at 17 k-points) to 15 s (bands at 170 k-points) on 4 vCPUs (Intel Xeon), summing to 28 s.", "r²SCAN+SOC single point with band energies (5 atoms, 100 k-points, with a search for the band edges over many further k-points): 9 s on 16 vCPUs (Intel Xeon).", "Together these used 5.6 vCPU-minutes."]}}